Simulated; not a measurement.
{"formula": "KIF4", "space_group": "I4/mcm", "property": "orbital make-up of the electronic states", "method": {"name": "r²SCAN, with Löwdin's projections of the states", "program": "our DFT code", "known_error": "In our tests on 61 crystals, our DFT code and VASP agreed within 0.05 eV on a centre and 1 point on a share nine times in ten, but another choice of orbitals often changes a share by 10 to 60% of itself, and typically moves a centre by 0.1 eV, or by 0.3 for an early metal's d and 0.7 for a metal's p."}, "notes": ["Our DFT code projects the states on free atoms' orbitals, made orthogonal by Löwdin's method, and our own script averages over energy, so counts and shares are approximate.", "A shell's centre is the mean energy of the middle 80% of its filled states, over all its element's atoms, and its marks are the means around their 10% and 90% points. Its count includes its share of the bonds, so a formally empty shell has one too.", "What a shell has below the lowest energy that is counted, as in the 2s bands of N, O and F, is left out, so its count can be short.", "Energies are from the valence-band top, and states are counted down to −12 eV, or −17 for K 3p. A shell may have gaps between its marks, so its centre is a mean and needn't be a level. Weight in a distant band can pull a mark far out, and the centre too.", "The shares of the highest filled and the lowest empty state are means over any states that are degenerate with them. Those within 0.3 eV can differ, since a flatter band nearby can outweigh that state.", "The rest of the states lies in shells that aren't named, such as most elements' outer s, or in no orbital, as between the atoms. Most metals' empty p shells aren't projected on, so their neighbours' counts and shares take in part of that weight.", "These states are calculated without spin–orbit coupling, which would split I 5p.", "The remaining notes are on the crystal's structure and ground state.", "The gap of a halide in r²SCAN is typically 25 to 35% too narrow, by our tests."], "values": {"filled_shells": {"K 3p": {"electrons_per_atom": 6.0, "centre_eV": -11.17, "lower_mark_eV": -11.2, "upper_mark_eV": -11.1}, "I 5p": {"electrons_per_atom": 3.0, "centre_eV": -3.09, "lower_mark_eV": -6.3, "upper_mark_eV": 0.0}, "F 2p": {"electrons_per_atom": 5.5, "centre_eV": -3.62, "lower_mark_eV": -5.8, "upper_mark_eV": -2.3}}, "shares_within_0.3_eV_of_the_valence_band_top_percent": {"I 5p": 68, "F 2p": 31, "the rest": 1}, "shares_within_0.3_eV_of_the_conduction_band_bottom_percent": {"I 5p": 57, "F 2p": 23, "the rest": 20}, "shares_of_the_highest_filled_state_percent": {"I 5p": 68, "F 2p": 31, "the rest": 1}, "shares_of_the_lowest_empty_state_percent": {"I 5p": 55, "F 2p": 21, "the rest": 25}}, "structure": {"cell": {"a": 6.338, "c": 11.369}, "sites": [["K", "4a", 0, 0, 0.25], ["I", "4d", 0, 0.5, 0], ["F", "16l", 0.1593, 0.6593, 0.1284]], "relaxed_in": "r²SCAN", "starting_structure": "a calculated one, made by putting other elements into a structure from the Materials Project or the Crystallography Open Database and relaxing it with the learned potential PET-OMat"}, "ground_state": {"method": "r²SCAN", "program": "our DFT code", "energy_above_hull_meV_per_atom": 0, "magnetic_order": "none"}, "notes_on_the_results": {"notes": ["The highest energy at which K 3p holds most of the states is −11.05 eV, and the next band begins 4.40 eV above that."]}, "run_times": {"this_property": ["Our DFT code, r²SCAN single point with density of states (12 atoms, 5×5×5 k-mesh, 10×10×10 k-mesh for the density of states): 7 s on 16 vCPUs (AMD EPYC)."]}}